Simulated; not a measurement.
{"formula": "Sr3NiC4", "space_group": "C2/m", "property": "relaxed structure and formation energy", "method": {"name": "r²SCAN", "program": "dft", "known_error": "On alloys and other crystals with few anions or none in our tests, it missed measured formation enthalpies by 0.05 eV per atom and volumes by 1.5% on average. Its competing phases and elements may have used any of our builds. Put on one zero, their energies agreed within 0.13 meV per atom in nine of ten, but about one magnetic run in fifty ended in another state."}, "notes": ["A learned potential took the relaxation's first steps, and DFT finished it. No distortion of lower symmetry was looked for, except any that an order of spins or orbitals brings, so the crystal may be unstable against one.", "The hull is built from a list of measured and predicted phases of these elements, in the same method. Most of those were relaxed by a learned potential and then loosely by DFT, which in a few left the potential's cell as it was.", "In our tests the cohesive energies of 22 transition metals missed by 0.4 eV per atom on average, and a compound carries its elements' errors in proportion.", "The states at the Fermi level are averaged over about 0.1 eV.", "A label such as Sr1 counts that element's sites, in the structure's order.", "Our list of phases has no other structure of this formula, so none was compared."], "structure": {"cell": {"a": 16.243, "b": 3.852, "c": 4.704, "beta": 100.73}, "sites": [["Sr", "2a", 0, 0, 0], ["Sr", "4i", 0.1727, 0, 0.7099], ["Ni", "2d", 0, 0.5, 0.5], ["C", "4i", 0.3438, 0, 0.789], ["C", "4i", 0.4082, 0, 0.6598]], "relaxed_in": "r²SCAN", "before_relaxation": {"source": "a calculated one from the Alexandria database", "space_group": "C2/m", "cell": {"a": 16.242, "b": 3.87, "c": 4.769, "beta": 101.44}, "sites": [["Sr", "2a", 0, 0, 0], ["Sr", "4i", 0.173, 0, 0.7084], ["Ni", "2d", 0, 0.5, 0.5], ["C", "4i", 0.3445, 0, 0.7936], ["C", "4i", 0.408, 0, 0.6611]]}}, "values": {"formation_energy_eV_per_atom": -0.152, "energy_above_hull_meV_per_atom": 25, "cohesive_energy_eV_per_atom": 5.21, "band_gap_eV": 0.0, "states_at_fermi_level_per_eV_per_atom": 0.36, "unenhanced_sommerfeld_coefficient_mJ_per_K2_per_mol_of_atoms": 0.84, "density_g_per_cm3": 4.25, "volume_Å3_per_atom": 18.07, "magnetic_order": "none", "dimensions_of_bonding": 3, "is_polar": false, "nearest_neighbours_Å": {"C–C": 1.3, "Ni–C": 1.79, "Sr–C": 2.73}, "neighbours": {"Sr1": "8 C (4 at 2.76 and 4 at 3.19 Å) and 4 Ni at 3.04 Å", "Sr2": "7 C at 2.73 to 3.09 Å", "Ni": "2 C at 1.79 Å (180° apart)", "C1": "1 C at 1.30 Å and 7 Sr at 2.73 to 3.19 Å", "C2": "1 C at 1.30 Å, 1 Ni at 1.79 Å (C–C–Ni 177°) and 4 Sr at 2.76 Å"}, "shortest_distances_of_other_pairs_Å": {"Sr–Sr": 3.34, "Ni–Ni": 3.85}, "lowest_mixture_of_other_formulas": [{"formula": "Sr4Ni3C5", "space_group": "C2/m", "share_of_atoms": 0.5, "formation_energy_eV_per_atom": -0.186, "structure_is_by_analogy": true}, {"formula": "Sr2C3", "space_group": "C2/m", "share_of_atoms": 0.486, "formation_energy_eV_per_atom": -0.172, "structure_is_from": "our own calculations"}, {"formula": "Sr", "share_of_atoms": 0.014}], "energy_above_that_mixture_meV_per_atom": 25}, "notes_on_the_results": {"notes": ["Through its 8 C, Sr1 shares faces with 4 Sr, edges with 6 Sr, and corners with 8 Sr. Through its 7 C, Sr2 shares faces with 3 Sr, edges with 9 Sr, and corners with 8 Sr. That count leaves out Ni.", "The formation energy is relative to fcc Sr (ferromagnetic in r²SCAN, unlike the real metal; the moments lower that metal by about 8 meV per Sr atom), ferromagnetic fcc Ni and graphite.", "No moments survive from a start with parallel spins."]}, "run_times": {"relaxation_and_ground_state": ["The learned potential PET-OMat, first guess at the structure, which DFT may not use (8 atoms): 11 s on 4 vCPUs (AMD EPYC).", "r²SCAN single point, 3 runs (8 atoms): from 8 s (243 k-points, light settings) to 12 s (243 k-points, spin-polarised, light settings) on 4 vCPUs (AMD EPYC), summing to 31 s.", "r²SCAN single point (8 atoms, 675 k-points): 7 s on 16 vCPUs (AMD EPYC).", "r²SCAN relaxation (8 atoms, 280 k-points, 6 steps): 11 s on 16 vCPUs (AMD EPYC).", "r²SCAN single point with band energies (8 atoms, 336 k-points, bands at 432 k-points): 10 s on 16 vCPUs (AMD EPYC).", "Together these used 10 vCPU-minutes."]}}